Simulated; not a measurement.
{"material": "amorphous Al₁O₁.₂₉N₀.₁₄ on GaAs", "family": "amorphous insulators on silicon, germanium and other cubic channels", "design": {"channel": "GaAs", "host": "Al", "guest": null, "share": 0.2, "nitrogen": 0.1}, "what": "one periodic stack of amorphous Al₁O₁.₂₉N₀.₁₄ and GaAs(001), with two interfaces", "formula": "Al66Ga48As40N10O96", "method": "A stack is periodic, with two abrupt interfaces on GaAs(001), and has no native oxide, interlayer, hydrogen or fixed charge. Both of the channel's faces end in Ga. The insulator has just enough extra anions to take the electrons of the faces' cut bonds. The insulator was melted and quenched between the faces by the learned potential PET-MAD, with every mass set to 25 u, under restraints that keep the channel whole, its back bonds free of anions, the anions apart and the film unpolarised. Then r²SCAN relaxed it for up to about eight steps at one k-point, with the channel's inner planes held, and lined up the two sides by the potentials at their atoms. The insulator's edges are medians over 6 cells of the glass alone, which PET-MAD quenched and r²SCAN relaxed. They are from PBE0 with 1/ε∞ of exact exchange, in one snapshot of PET-MAD's zero-point and 300 K vibrations. The channel's edges are HSE06's at r²SCAN's lattice, with the valence edge raised as spin–orbit coupling raises r²SCAN's. The code is our DFT code, but for the channel's lattice and spin–orbit shift and the glass's ε∞, which are VASP's.", "check_against_measurements": {"summary": "This method failed its check, against internal photoemission from one group on 12 channels and photoemission from seven groups on silicon. Between channels, a change in the insulator's conduction edge over the channel's valence edge was 0.68 eV off (root mean square), where 0.5 was allowed and predicting no change gives 0.70. A change of insulator was 0.69 eV off for electrons, against 0.64, and 0.87 for holes, against 0.92. Without silica, both were about twice as far off as predicting no change. Against internal photoemission, the conduction edges of insulators other than silica lay 0.5 eV too low on silicon, on average, and 0.5 eV too high on germanium. Barriers for holes were 0.7 eV too high on average, and Al₂O₃'s and HfO₂'s on silicon 0.9 to 2.3 eV too high. Nine of the alloy channels weren't compared, SiGe among them. The channel's gap, which the barrier for electrons subtracts, is unchecked, as are the density, the permittivity and the bonds.", "properties": {}}, "caveats": ["The potential feels no long-range field, and it sets where the ions near the interface end up, and so the interface's dipole. Melting eight pairs again in r²SCAN moved their mean barriers by up to 0.7 eV, and the standard errors leave that out.", "A stack has a gap if r²SCAN gives it over 0.3 eV at its one k-point. The others are averaged in, and the mean is unsound if they are the majority.", "By our own rule, a cell is partly crystallised if its cations' strongest Bragg peak is over half a perfect crystal's. Glassy ones have 0.15 to 0.4 of it, and some lie between.", "The hybrid's gaps of these glasses can miss those of real films by about 2 eV either way. Silica's is 9.9 eV against a measured 8.9 (Afanas'ev and Stesmans, 2000)."], "against_photoemission": "This very pair wasn't compared. In the check's Al₂O₃ on GaAs, the insulator's conduction edge over the channel's valence edge is 0.12 eV below one group's measured value, and the barrier for holes is 1.19 eV above what follows from that group's gap of the insulator. Nitrogen moves the valence edge, and this design may miss by another amount.", "this_stack": {"electron_barrier_ev": 2.368, "hole_barrier_ev": 2.878, "r2scan_gap_at_one_k_point_ev": 1.666}, "mean_of_all_stacks": {"electron_barrier_ev": 2.132, "hole_barrier_ev": 3.115, "percent_with_a_gap": 90.0}, "partly_crystallised": false, "strongest_bragg_peak_of_the_cations": 0.242, "mean_atom_of_the_channel_faces": {"bonds_to_insulator_anions": 1.938, "bonds_to_insulator_cations": 0.312, "bonds_along_the_face": 0.0, "share_with_under_four_bonds": 0.125}, "largest_force_left_ev_angstrom": 0.08, "quench_ps": 13.8, "structure_from_learned_potential": {"lattice_angstrom": [[11.336, 0.0, 0.0], [0.0, 11.336, 0.0], [0.0, 0.0, 32.015]], "sites_fractional": [["Ga", 0.9973, 0.0525, 0.4444], ["Ga", 0.2159, 0.2473, 0.4374], ["Ga", 0.0213, 0.5114, 0.4397], ["Ga", 0.2132, 0.7436, 0.449], ["Ga", 0.5045, 0.0146, 0.4509], ["Ga", 0.7199, 0.2397, 0.4308], ["Ga", 0.5142, 0.5144, 0.4489], ["Ga", 0.7114, 0.7103, 0.4379], ["As", 0.1218, 0.3824, 0.3909], ["As", 0.3704, 0.1258, 0.4034], ["As", 0.1152, 0.8906, 0.4043], ["As", 0.3654, 0.6281, 0.4056], ["As", 0.6064, 0.3836, 0.3963], ["As", 0.8681, 0.1325, 0.3916], ["As", 0.6151, 0.875, 0.403], ["As", 0.8745, 0.624, 0.3996], ["Ga", 0.998, 0.2522, 0.3504], ["Ga", 0.2488, 0.9969, 0.3566], ["Ga", 0.001, 0.7571, 0.3563], ["Ga", 0.2575, 0.5073, 0.3537], ["Ga", 0.4924, 0.2467, 0.354], ["Ga", 0.7459, 0.9936, 0.3542], ["Ga", 0.4925, 0.7472, 0.3569], ["Ga", 0.7498, 0.4989, 0.3539], ["As", 0.125, 0.125, 0.3098], ["As", 0.375, 0.375, 0.3098], ["As", 0.125, 0.625, 0.3098], ["As", 0.375, 0.875, 0.3098], ["As", 0.625, 0.125, 0.3098], ["As", 0.875, 0.375, 0.3098], ["As", 0.625, 0.625, 0.3098], ["As", 0.875, 0.875, 0.3098], ["Ga", 0.0, 0.0, 0.2656], ["Ga", 0.25, 0.25, 0.2656], ["Ga", 0.0, 0.5, 0.2656], ["Ga", 0.25, 0.75, 0.2656], ["Ga", 0.5, 0.0, 0.2656], ["Ga", 0.75, 0.25, 0.2656], ["Ga", 0.5, 0.5, 0.2656], ["Ga", 0.75, 0.75, 0.2656], ["As", 0.125, 0.375, 0.2213], ["As", 0.375, 0.125, 0.2213], ["As", 0.125, 0.875, 0.2213], ["As", 0.375, 0.625, 0.2213], ["As", 0.625, 0.375, 0.2213], ["As", 0.875, 0.125, 0.2213], ["As", 0.625, 0.875, 0.2213], ["As", 0.875, 0.625, 0.2213], ["Ga", 0.0, 0.25, 0.177], ["Ga", 0.25, 0.0, 0.177], ["Ga", 0.0, 0.75, 0.177], ["Ga", 0.25, 0.5, 0.177], ["Ga", 0.5, 0.25, 0.177], ["Ga", 0.75, 0.0, 0.177], ["Ga", 0.5, 0.75, 0.177], ["Ga", 0.75, 0.5, 0.177], ["As", 0.125, 0.125, 0.1328], ["As", 0.375, 0.375, 0.1328], ["As", 0.125, 0.625, 0.1328], ["As", 0.375, 0.875, 0.1328], ["As", 0.625, 0.125, 0.1328], ["As", 0.875, 0.375, 0.1328], ["As", 0.625, 0.625, 0.1328], ["As", 0.875, 0.875, 0.1328], ["Ga", 0.0002, 0.0022, 0.0901], ["Ga", 0.2549, 0.2537, 0.087], ["Ga", 0.0005, 0.4982, 0.0894], ["Ga", 0.2567, 0.7501, 0.0885], ["Ga", 0.5018, 0.9987, 0.0864], ["Ga", 0.74, 0.2623, 0.0876], ["Ga", 0.4897, 0.5084, 0.0868], ["Ga", 0.7482, 0.7506, 0.091], ["As", 0.1327, 0.3921, 0.0416], ["As", 0.3896, 0.1385, 0.0414], ["As", 0.1376, 0.8886, 0.0475], ["As", 0.3885, 0.6479, 0.0404], ["As", 0.6212, 0.3948, 0.0407], ["As", 0.8695, 0.13, 0.0467], ["As", 0.6242, 0.8601, 0.0442], ["As", 0.8779, 0.6316, 0.049], ["Ga", 0.0328, 0.2242, 0.0135], ["Ga", 0.2468, 0.0282, 0.0025], ["Ga", 0.9983, 0.7694, 0.0106], ["Ga", 0.2214, 0.5708, 0.0033], ["Ga", 0.4909, 0.2815, 0.9927], ["Ga", 0.772, 0.9699, 0.0093], ["Ga", 0.5539, 0.7668, 0.9745], ["Ga", 0.7491, 0.5359, 0.9998], ["O", 0.3531, 0.3656, 0.5625], ["O", 0.0615, 0.4982, 0.9163], ["N", 0.6348, 0.6061, 0.4716], ["O", 0.4844, 0.0767, 0.81], ["Al", 0.7377, 0.6301, 0.8091], ["O", 0.8491, 0.1316, 0.6973], ["O", 0.5328, 0.3504, 0.6116], ["O", 0.6672, 0.234, 0.8037], ["Al", 0.5118, 0.3601, 0.5547], ["Al", 0.3178, 0.9356, 0.5395], ["Al", 0.8509, 0.1627, 0.5823], ["O", 0.9503, 0.8881, 0.834], ["Al", 0.7243, 0.3266, 0.9387], ["O", 0.9392, 0.7851, 0.7497], ["Al", 0.986, 0.973, 0.5318], ["O", 0.5133, 0.8715, 0.8363], ["N", 0.9766, 0.0354, 0.9155], ["Al", 0.669, 0.9772, 0.6134], ["O", 0.103, 0.6308, 0.4691], ["Al", 0.2562, 0.7105, 0.5399], ["Al", 0.1721, 0.7149, 0.6755], ["O", 0.569, 0.6971, 0.702], ["Al", 0.097, 0.5443, 0.5234], ["Al", 0.8405, 0.2756, 0.6767], ["O", 0.3494, 0.7209, 0.7408], ["Al", 0.2444, 0.2363, 0.6808], ["Al", 0.2159, 0.1153, 0.7488], ["O", 0.3874, 0.1989, 0.6576], ["O", 0.7972, 0.1999, 0.9229], ["Al", 0.876, 0.5975, 0.6497], ["O", 0.177, 0.0947, 0.6947], ["Al", 0.3263, 0.4318, 0.5143], ["Al", 0.0215, 0.2359, 0.8086], ["O", 0.2644, 0.5796, 0.9469], ["Al", 0.3732, 0.4923, 0.8433], ["Al", 0.869, 0.8275, 0.7018], ["Al", 0.8536, 0.8394, 0.7941], ["Al", 0.1277, 0.6375, 0.9264], ["O", 0.9547, 0.4674, 0.6362], ["Al", 0.9401, 0.7432, 0.87], ["O", 0.4423, 0.8805, 0.9771], ["O", 0.4575, 0.5395, 0.8976], ["Al", 0.3488, 0.8824, 0.7168], ["O", 0.0945, 0.3649, 0.8284], ["Al", 0.0125, 0.0037, 0.86], ["Al", 0.1431, 0.0772, 0.5778], ["O", 0.7969, 0.0169, 0.7822], ["O", 0.8212, 0.8244, 0.8993], ["Al", 0.0275, 0.6528, 0.7504], ["N", 0.8975, 0.9992, 0.4859], ["O", 0.9047, 0.3857, 0.7086], ["O", 0.1054, 0.6812, 0.5539], ["O", 0.0893, 0.4125, 0.5595], ["O", 0.126, 0.8079, 0.6327], ["O", 0.998, 0.5019, 0.7699], ["O", 0.6521, 0.6386, 0.8578], ["O", 0.3512, 0.8313, 0.8948], ["Al", 0.7575, 0.3162, 0.5309], ["O", 0.4848, 0.2085, 0.5407], ["Al", 0.6698, 0.4254, 0.6141], ["Al", 0.9935, 0.3615, 0.5995], ["Al", 0.5509, 0.1711, 0.7726], ["O", 0.7297, 0.9944, 0.9531], ["Al", 0.2148, 0.8487, 0.867], ["Al", 0.0359, 0.7697, 0.5914], ["N", 0.3835, 0.9093, 0.6606], ["O", 0.4453, 0.9993, 0.5053], ["O", 0.2688, 0.4249, 0.8803], ["Al", 0.7213, 0.7022, 0.9093], ["O", 0.8094, 0.0487, 0.6182], ["O", 0.151, 0.643, 0.7875], ["Al", 0.7822, 0.1068, 0.4946], ["O", 0.8023, 0.2709, 0.4798], ["O", 0.2822, 0.8503, 0.8144], ["Al", 0.4127, 0.9379, 0.7948], ["Al", 0.9021, 0.4765, 0.9149], ["O", 0.7085, 0.7669, 0.7811], ["O", 0.9364, 0.3488, 0.8868], ["O", 0.9145, 0.6879, 0.6083], ["Al", 0.6715, 0.5814, 0.5256], ["O", 0.7005, 0.0752, 0.863], ["O", 0.6801, 0.6502, 0.9644], ["O", 0.3346, 0.8016, 0.574], ["O", 0.2353, 0.3444, 0.4845], ["O", 0.8722, 0.3217, 0.5673], ["O", 0.1075, 0.2248, 0.9048], ["O", 0.1198, 0.1254, 0.9821], ["O", 0.9353, 0.2317, 0.6327], ["Al", 0.8062, 0.7781, 0.5824], ["Al", 0.6504, 0.6962, 0.6519], ["O", 0.1125, 0.1366, 0.7862], ["Al", 0.1099, 0.3725, 0.8853], ["Al", 0.7895, 0.1428, 0.818], ["Al", 0.1378, 0.079, 0.9244], ["O", 0.6044, 0.9535, 0.5655], ["Al", 0.3659, 0.3843, 0.75], ["O", 0.4987, 0.3159, 0.7639], ["Al", 0.2932, 0.7089, 0.7916], ["Al", 0.867, 0.934, 0.9341], ["O", 0.9825, 0.1102, 0.5587], ["N", 0.0591, 0.6102, 0.6951], ["O", 0.8865, 0.2707, 0.7855], ["Al", 0.3343, 0.2078, 0.56], ["Al", 0.9335, 0.0667, 0.6527], ["N", 0.0995, 0.7439, 0.8854], ["Al", 0.1287, 0.9473, 0.669], ["O", 0.2741, 0.0185, 0.9446], ["O", 0.7323, 0.9026, 0.7127], ["Al", 0.6175, 0.3818, 0.7943], ["O", 0.6147, 0.127, 0.7263], ["O", 0.6434, 0.1055, 0.4642], ["O", 0.9652, 0.9314, 0.6797], ["O", 0.9313, 0.8649, 0.5658], ["O", 0.5223, 0.6923, 0.6217], ["Al", 0.7478, 0.0519, 0.7299], ["O", 0.2779, 0.2616, 0.7349], ["O", 0.0911, 0.6665, 0.9803], ["N", 0.7216, 0.1581, 0.5448], ["O", 0.8063, 0.6969, 0.6837], ["O", 0.3193, 0.0038, 0.7543], ["Al", 0.4048, 0.0468, 0.6342], ["N", 0.7333, 0.4864, 0.7831], ["O", 0.5189, 0.4353, 0.8326], ["O", 0.7171, 0.8287, 0.6247], ["O", 0.4936, 0.8859, 0.75], ["O", 0.2614, 0.5645, 0.5229], ["O", 0.0143, 0.4349, 0.491], ["O", 0.384, 0.3665, 0.9648], ["Al", 0.0988, 0.2998, 0.5121], ["Al", 0.6635, 0.1043, 0.9212], ["Al", 0.62, 0.8083, 0.7377], ["O", 0.8601, 0.6186, 0.9019], ["O", 0.5729, 0.7708, 0.914], ["O", 0.5654, 0.0853, 0.6336], ["O", 0.1813, 0.206, 0.5476], ["Al", 0.0423, 0.4503, 0.6835], ["Al", 0.5497, 0.2346, 0.6496], ["Al", 0.1358, 0.4862, 0.7972], ["Al", 0.592, 0.502, 0.8752], ["O", 0.6032, 0.2318, 0.9526], ["O", 0.8765, 0.6905, 0.822], ["Al", 0.4717, 0.7496, 0.8699], ["O", 0.4025, 0.4846, 0.7127], ["O", 0.2927, 0.4553, 0.7939], ["O", 0.2802, 0.8064, 0.4975], ["O", 0.938, 0.1419, 0.8448], ["O", 0.7462, 0.6965, 0.5439], ["O", 0.3845, 0.6495, 0.8329], ["Al", 0.3955, 0.7767, 0.6267], ["O", 0.1882, 0.8467, 0.7068], ["N", 0.3204, 0.0595, 0.5836], ["Al", 0.4188, 0.6306, 0.7017], ["O", 0.3162, 0.6712, 0.6602], ["O", 0.8942, 0.8717, 0.9844], ["Al", 0.9398, 0.1962, 0.9007], ["O", 0.0864, 0.1837, 0.4672], ["O", 0.7233, 0.5556, 0.6349], ["O", 0.8273, 0.4275, 0.9634], ["O", 0.1448, 0.3462, 0.6661], ["Al", 0.5699, 0.0782, 0.5376], ["Al", 0.3497, 0.4655, 0.927], ["Al", 0.5612, 0.0114, 0.8535], ["N", 0.6616, 0.4362, 0.5521], ["O", 0.6964, 0.4212, 0.8985], ["Al", 0.8672, 0.4134, 0.7642], ["O", 0.1451, 0.9558, 0.5404], ["O", 0.7013, 0.308, 0.6542], ["O", 0.165, 0.9979, 0.8714], ["Al", 0.4044, 0.9419, 0.9298], ["O", 0.0796, 0.044, 0.6271], ["O", 0.4709, 0.4339, 0.4977], ["O", 0.5164, 0.0346, 0.9061]]}, "structure_after_r2scan": {"lattice_angstrom": [[11.336, 0.0, 0.0], [0.0, 11.336, 0.0], [0.0, 0.0, 32.015]], "sites_fractional": [["Ga", 0.9977, 0.0425, 0.4432], ["Ga", 0.2158, 0.2371, 0.4362], ["Ga", 0.0215, 0.5051, 0.4388], ["Ga", 0.2148, 0.7349, 0.4483], ["Ga", 0.5055, 0.0057, 0.4498], ["Ga", 0.7209, 0.2304, 0.4295], ["Ga", 0.5152, 0.5062, 0.4486], ["Ga", 0.7112, 0.706, 0.4398], ["As", 0.1233, 0.3768, 0.3907], ["As", 0.3714, 0.1202, 0.4029], ["As", 0.1169, 0.885, 0.4041], ["As", 0.3662, 0.6218, 0.4055], ["As", 0.6086, 0.3778, 0.3962], ["As", 0.8697, 0.1264, 0.3904], ["As", 0.6152, 0.8677, 0.4025], ["As", 0.874, 0.6213, 0.4004], ["Ga", 0.9971, 0.2506, 0.3502], ["Ga", 0.2477, 0.9945, 0.3561], ["Ga", 0.9996, 0.7544, 0.3564], ["Ga", 0.2565, 0.5048, 0.3535], ["Ga", 0.4912, 0.2444, 0.3538], ["Ga", 0.7432, 0.9897, 0.3539], ["Ga", 0.4909, 0.7432, 0.3566], ["Ga", 0.7493, 0.4977, 0.3542], ["As", 0.125, 0.125, 0.3098], ["As", 0.375, 0.375, 0.3098], ["As", 0.125, 0.625, 0.3098], ["As", 0.375, 0.875, 0.3098], ["As", 0.625, 0.125, 0.3098], ["As", 0.875, 0.375, 0.3098], ["As", 0.625, 0.625, 0.3098], ["As", 0.875, 0.875, 0.3098], ["Ga", 0.0, 0.0, 0.2656], ["Ga", 0.25, 0.25, 0.2656], ["Ga", 0.0, 0.5, 0.2656], ["Ga", 0.25, 0.75, 0.2656], ["Ga", 0.5, 0.0, 0.2656], ["Ga", 0.75, 0.25, 0.2656], ["Ga", 0.5, 0.5, 0.2656], ["Ga", 0.75, 0.75, 0.2656], ["As", 0.125, 0.375, 0.2213], ["As", 0.375, 0.125, 0.2213], ["As", 0.125, 0.875, 0.2213], ["As", 0.375, 0.625, 0.2213], ["As", 0.625, 0.375, 0.2213], ["As", 0.875, 0.125, 0.2213], ["As", 0.625, 0.875, 0.2213], ["As", 0.875, 0.625, 0.2213], ["Ga", 0.0, 0.25, 0.177], ["Ga", 0.25, 0.0, 0.177], ["Ga", 0.0, 0.75, 0.177], ["Ga", 0.25, 0.5, 0.177], ["Ga", 0.5, 0.25, 0.177], ["Ga", 0.75, 0.0, 0.177], ["Ga", 0.5, 0.75, 0.177], ["Ga", 0.75, 0.5, 0.177], ["As", 0.125, 0.125, 0.1328], ["As", 0.375, 0.375, 0.1328], ["As", 0.125, 0.625, 0.1328], ["As", 0.375, 0.875, 0.1328], ["As", 0.625, 0.125, 0.1328], ["As", 0.875, 0.375, 0.1328], ["As", 0.625, 0.625, 0.1328], ["As", 0.875, 0.875, 0.1328], ["Ga", 0.0016, 0.0, 0.0895], ["Ga", 0.2577, 0.2504, 0.0868], ["Ga", 0.006, 0.4921, 0.0892], ["Ga", 0.2595, 0.7462, 0.0888], ["Ga", 0.5062, 0.9932, 0.0862], ["Ga", 0.7443, 0.2569, 0.087], ["Ga", 0.4928, 0.5051, 0.0864], ["Ga", 0.7524, 0.746, 0.0905], ["As", 0.1374, 0.3852, 0.0405], ["As", 0.3917, 0.1308, 0.0415], ["As", 0.1383, 0.8816, 0.0476], ["As", 0.3926, 0.646, 0.041], ["As", 0.6234, 0.3867, 0.0403], ["As", 0.8707, 0.1231, 0.0442], ["As", 0.6255, 0.8514, 0.0436], ["As", 0.8811, 0.6221, 0.0488], ["Ga", 0.0367, 0.217, 0.012], ["Ga", 0.2478, 0.0198, 0.003], ["Ga", 0.0044, 0.7563, 0.0104], ["Ga", 0.23, 0.5631, 0.0033], ["Ga", 0.4966, 0.2664, 0.9924], ["Ga", 0.7767, 0.9568, 0.0083], ["Ga", 0.5697, 0.7551, 0.9705], ["Ga", 0.7563, 0.521, 0.9993], ["O", 0.3559, 0.3493, 0.561], ["O", 0.073, 0.4755, 0.9183], ["N", 0.6338, 0.5977, 0.4716], ["O", 0.4914, 0.0546, 0.809], ["Al", 0.7487, 0.605, 0.8073], ["O", 0.8553, 0.1093, 0.6953], ["O", 0.5348, 0.332, 0.6099], ["O", 0.6749, 0.2114, 0.803], ["Al", 0.5143, 0.3428, 0.5529], ["Al", 0.3216, 0.9192, 0.5376], ["Al", 0.8551, 0.142, 0.5802], ["O", 0.959, 0.8663, 0.8329], ["Al", 0.731, 0.3048, 0.9408], ["O", 0.9474, 0.7608, 0.7482], ["Al", 0.9887, 0.9529, 0.5292], ["O", 0.5184, 0.8504, 0.8353], ["N", 0.9827, 0.0149, 0.9147], ["Al", 0.6731, 0.9565, 0.6116], ["O", 0.1038, 0.6232, 0.4681], ["Al", 0.262, 0.6949, 0.5384], ["Al", 0.1802, 0.6943, 0.6738], ["O", 0.5746, 0.6754, 0.7], ["Al", 0.1016, 0.5312, 0.5217], ["Al", 0.8445, 0.2532, 0.6743], ["O", 0.3555, 0.699, 0.7393], ["Al", 0.2491, 0.2138, 0.6793], ["Al", 0.2228, 0.0924, 0.7476], ["O", 0.3919, 0.1779, 0.656], ["O", 0.8021, 0.1797, 0.9222], ["Al", 0.8775, 0.5752, 0.6466], ["O", 0.1831, 0.072, 0.6937], ["Al", 0.3305, 0.4168, 0.5132], ["Al", 0.0283, 0.2138, 0.8072], ["O", 0.2743, 0.5655, 0.9471], ["Al", 0.3803, 0.472, 0.8417], ["Al", 0.8766, 0.8027, 0.7002], ["Al", 0.8629, 0.8155, 0.7927], ["Al", 0.1361, 0.6184, 0.9261], ["O", 0.9611, 0.4482, 0.6344], ["Al", 0.9499, 0.7214, 0.8687], ["O", 0.4556, 0.8635, 0.9745], ["O", 0.4627, 0.5234, 0.8954], ["Al", 0.3575, 0.8619, 0.7146], ["O", 0.0995, 0.3435, 0.8278], ["Al", 0.019, 0.9832, 0.8589], ["Al", 0.1446, 0.0579, 0.576], ["O", 0.8063, 0.9929, 0.781], ["O", 0.8304, 0.8014, 0.8983], ["Al", 0.037, 0.6286, 0.7487], ["N", 0.8981, 0.9823, 0.4837], ["O", 0.9102, 0.3631, 0.7062], ["O", 0.1124, 0.6647, 0.5531], ["O", 0.0934, 0.4002, 0.5578], ["O", 0.1316, 0.7881, 0.6315], ["O", 0.0071, 0.4768, 0.7677], ["O", 0.6682, 0.6101, 0.8565], ["O", 0.3561, 0.8133, 0.8943], ["Al", 0.7612, 0.298, 0.5295], ["O", 0.4867, 0.1909, 0.5403], ["Al", 0.6721, 0.4045, 0.6124], ["Al", 0.9979, 0.343, 0.597], ["Al", 0.5589, 0.1479, 0.7715], ["O", 0.7331, 0.9717, 0.9515], ["Al", 0.2207, 0.8281, 0.8655], ["Al", 0.0407, 0.7517, 0.5901], ["N", 0.3958, 0.8878, 0.6588], ["O", 0.449, 0.9851, 0.5041], ["O", 0.2746, 0.4079, 0.8793], ["Al", 0.7314, 0.6777, 0.9066], ["O", 0.8134, 0.0272, 0.6162], ["O", 0.1582, 0.6194, 0.7868], ["Al", 0.7831, 0.0913, 0.4923], ["O", 0.8049, 0.256, 0.4784], ["O", 0.2888, 0.8294, 0.8132], ["Al", 0.4205, 0.916, 0.793], ["Al", 0.9147, 0.4561, 0.917], ["O", 0.7174, 0.742, 0.7794], ["O", 0.9425, 0.3298, 0.8877], ["O", 0.9198, 0.6696, 0.6071], ["Al", 0.6746, 0.5628, 0.5245], ["O", 0.7072, 0.0523, 0.8621], ["O", 0.6919, 0.6372, 0.9636], ["O", 0.3412, 0.7843, 0.5726], ["O", 0.2396, 0.3277, 0.4842], ["O", 0.8807, 0.3006, 0.5639], ["O", 0.114, 0.2042, 0.9034], ["O", 0.1227, 0.1141, 0.9819], ["O", 0.9373, 0.2116, 0.63], ["Al", 0.8118, 0.7587, 0.5806], ["Al", 0.6545, 0.6748, 0.6497], ["O", 0.1216, 0.114, 0.7859], ["Al", 0.1169, 0.3521, 0.8847], ["Al", 0.7965, 0.1187, 0.8165], ["Al", 0.1425, 0.0597, 0.9236], ["O", 0.6092, 0.9341, 0.5636], ["Al", 0.3733, 0.3606, 0.7486], ["O", 0.506, 0.2924, 0.7629], ["Al", 0.2988, 0.6883, 0.7899], ["Al", 0.8721, 0.913, 0.9329], ["O", 0.9853, 0.0866, 0.5575], ["N", 0.0715, 0.5876, 0.6941], ["O", 0.8948, 0.2473, 0.7833], ["Al", 0.3351, 0.1916, 0.5592], ["Al", 0.9378, 0.0445, 0.6505], ["N", 0.108, 0.7219, 0.8844], ["Al", 0.1325, 0.9265, 0.6678], ["O", 0.2775, 0.0005, 0.9455], ["O", 0.7407, 0.8787, 0.7116], ["Al", 0.6249, 0.3591, 0.7928], ["O", 0.6244, 0.1018, 0.7262], ["O", 0.646, 0.0948, 0.4612], ["O", 0.97, 0.9094, 0.6782], ["O", 0.936, 0.8447, 0.5637], ["O", 0.5283, 0.6692, 0.6186], ["Al", 0.7572, 0.0278, 0.7286], ["O", 0.2834, 0.2392, 0.7336], ["O", 0.0989, 0.6541, 0.98], ["N", 0.7243, 0.1401, 0.5433], ["O", 0.8125, 0.673, 0.6821], ["O", 0.3275, 0.9818, 0.7526], ["Al", 0.4092, 0.0257, 0.632], ["N", 0.7422, 0.4618, 0.7813], ["O", 0.5263, 0.4136, 0.8313], ["O", 0.7212, 0.8077, 0.6229], ["O", 0.5016, 0.862, 0.7489], ["O", 0.2661, 0.5504, 0.5199], ["O", 0.0195, 0.4239, 0.4892], ["O", 0.3924, 0.35, 0.963], ["Al", 0.1015, 0.2873, 0.5114], ["Al", 0.6685, 0.0845, 0.9203], ["Al", 0.6282, 0.7848, 0.7363], ["O", 0.8715, 0.5956, 0.902], ["O", 0.5819, 0.7463, 0.9105], ["O", 0.5695, 0.0665, 0.6306], ["O", 0.1805, 0.1921, 0.5483], ["Al", 0.049, 0.4296, 0.6816], ["Al", 0.5519, 0.215, 0.6466], ["Al", 0.1436, 0.4622, 0.7957], ["Al", 0.5977, 0.4801, 0.8742], ["O", 0.6128, 0.2069, 0.9558], ["O", 0.886, 0.6679, 0.821], ["Al", 0.4734, 0.7307, 0.8688], ["O", 0.41, 0.4625, 0.7119], ["O", 0.3, 0.4311, 0.7928], ["O", 0.2863, 0.7929, 0.4965], ["O", 0.9437, 0.1215, 0.8439], ["O", 0.7562, 0.6741, 0.5422], ["O", 0.3906, 0.6294, 0.8311], ["Al", 0.4032, 0.7557, 0.6246], ["O", 0.1968, 0.8268, 0.7048], ["N", 0.3227, 0.0412, 0.5818], ["Al", 0.4245, 0.6085, 0.7003], ["O", 0.3243, 0.6505, 0.6585], ["O", 0.8994, 0.8584, 0.9846], ["Al", 0.9448, 0.1758, 0.8998], ["O", 0.088, 0.1721, 0.4664], ["O", 0.7271, 0.5342, 0.6327], ["O", 0.836, 0.4075, 0.9647], ["O", 0.1491, 0.3228, 0.6647], ["Al", 0.5721, 0.0609, 0.5375], ["Al", 0.3562, 0.4502, 0.9257], ["Al", 0.5675, 0.9899, 0.8524], ["N", 0.6655, 0.4167, 0.551], ["O", 0.6905, 0.4001, 0.9028], ["Al", 0.8751, 0.3893, 0.7615], ["O", 0.1484, 0.9388, 0.5378], ["O", 0.7043, 0.286, 0.6521], ["O", 0.1712, 0.9767, 0.871], ["Al", 0.4074, 0.9262, 0.9288], ["O", 0.084, 0.0235, 0.6259], ["O", 0.4756, 0.4199, 0.497], ["O", 0.5203, 0.0172, 0.9047]]}, "definitions": "The barrier for holes is the channel's valence edge less the insulator's, and that for electrons is the insulator's conduction edge less the channel's. By our own rule, the glass's valence edge passes over one filled level for every 20 anions, which in oxides usually puts it 0.2 to 0.7 eV under the highest, and with nitrogen can put it further. Its conduction edge passes over up to as many empty levels that are spread over fewer than ten atoms.", "run_times": ["r²SCAN and HSE06 on the channel's crystal in our DFT code (8 atoms): 46 s on 16 vCPUs (Intel Xeon).", "melt, quench and vibrations of the glass with PET-MAD, 6 runs (124 atoms): 1,336 to 3,092 s each on 4 vCPUs (AMD EPYC, Intel Xeon).", "r²SCAN relaxation of the glass in our DFT code, 6 runs (124 atoms): 96 to 401 s each on 16 vCPUs (AMD EPYC, Intel Xeon).", "levels of the glass in our DFT code, once with HSE06 and twice with dielectric-dependent PBE0, 6 runs (124 atoms): 102 to 258 s each on 16 vCPUs (AMD EPYC, Intel Xeon).", "melt and quench of the insulator on the channel with PET-MAD, 10 runs (260 atoms): 864 to 1,653 s each on 16 vCPUs (AMD EPYC, Intel Xeon).", "r²SCAN relaxation of the stack in our DFT code, 10 runs (260 atoms): 162 to 872 s each on 16 vCPUs (Intel Xeon)."]}